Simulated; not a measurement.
{"formula": "Ca2Pt2Ag", "space_group": "Immm", "property": "surface energy and work function", "of": {"face": "(1 0 1)", "terminations": ["Ag, with Ca at 0.80 Å beneath it as cut", "Ca, with 2 Pt at 1.18 Å beneath it as cut"]}, "method": {"name": "r²SCAN on a slab", "program": "dft", "known_error": "In our r²SCAN tests, work functions were 0.2 eV too low on average and up to 0.7 (37 faces of 16 crystals), and five elements' mean surface energies within 21% of measurement; compounds' are untested."}, "notes": ["The surface stress is rough: in our test on one face of a metal, it went from 0.8 to 1.9 N/m with the mesh and the thickness.", "The cut breaks 14.7 Ca–Ag (3.32 to 3.37 Å), 14.7 Ca–Pt (3.10 Å), 11.0 Ca–Ca (3.38 to 3.73 Å) and 7.3 Pt–Ag (2.73 Å) bonds per nm², for the two new faces together.", "The slab's two sides differ, so its energy and stress are their means, and any pair of numbers is in the order of the terminations.", "The slab is bare and stoichiometric. A learned potential (PET-OMat) chose its cut and starting positions, from which r²SCAN relaxed it, with its middle held. A reconstruction may have been missed, and no other thickness was tried.", "The values leave out spin–orbit coupling."], "structure": {"cell": {"a": 4.488, "b": 5.72, "c": 8.403}, "sites": [["Ca", "4i", 0, 0, 0.2989], ["Pt", "4g", 0, 0.271, 0], ["Ag", "2b", 0, 0.5, 0.5]], "relaxed_in": "r²SCAN", "starting_structure": "a calculated one, made by putting other elements into a structure from the Materials Project or the Crystallography Open Database and relaxing it with the learned potential PET-OMat", "slab": {"atoms": 20, "thickness_A": 15.8, "surface_cell": {"a": 5.56, "b": 5.56, "gamma": 118.0}}}, "values": {"mean_surface_energy_J_per_m2": 1.06, "work_function_eV": [3.57, 2.37], "mean_tensile_surface_stress_averaged_over_directions_N_per_m": 1.5, "outer_atoms_move_out_from_slab_middle_A": [{"Ag": -0.17}, {"Ca": -0.17}]}, "ground_state": {"method": "r²SCAN", "program": "dft", "energy_above_hull_meV_per_atom": 0, "magnetic_order": "none"}, "notes_on_the_results": {"notes": ["Another cut of this face gives 1.03 J/m²."]}, "run_times": {"this_property": ["The learned potential PET-OMat, first guess at the structure, which DFT may not use (5 atoms): 9 s on 4 vCPUs (AMD EPYC).", "The learned potential PET-OMat, screening and relaxations of candidate slabs, 3 runs (at most 112 atoms): from 36 s (1 face) to 68 s (12 faces) on 16 vCPUs, summing to 2.4 min.", "r²SCAN relaxation in a fixed cell (20 atoms, 63 k-points, cell with vacuum, 4 steps): 20 s on 16 vCPUs (AMD EPYC).", "r²SCAN single point, 3 runs: from 25 s (20 atoms, 130 k-points, cell with vacuum) to 30 s (10 atoms, 1,020 k-points) on 16 vCPUs (AMD EPYC), summing to 81 s.", "r²SCAN single point (5 atoms, 2,080 k-points): 2.3 min on 4 vCPUs (Intel Xeon Platinum 8488C).", "r²SCAN relaxation in a fixed cell, 4 runs (cell with vacuum, 4 steps): from 28 s (15 atoms, 81 k-points) to 74 s (30 atoms, 35 k-points) on 16 vCPUs (AMD EPYC), summing to 3.3 min.", "r²SCAN single point, 5 runs: from 24 s (5 atoms, 2,366 k-points) to 2.0 min (40 atoms, 60 k-points, cell with vacuum) on 16 vCPUs, summing to 4.7 min.", "r²SCAN single point (5 atoms, 1,700 k-points): 44 s on 4 vCPUs (AMD EPYC).", "Together these used 3.5 vCPU-hours.", "These runs were for 5 cuts of its faces together."]}}